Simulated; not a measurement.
{"formula": "Sr2CuTaS5", "space_group": "Cmc2_1", "property": "band gap", "method": {"name": "HSE06, without phonons or spin–orbit coupling, but for the values that name the coupling", "program": "dft", "known_error": "In our tests on nine compounds of Cu with an early transition metal, HSE06 was usually too wide, by 0.3 eV on average, and in two such oxides of Ag it was within 0.25."}, "notes": ["The change that spin–orbit coupling makes to the gap is from HSE06 made self-consistent with it.", "The remaining notes are on the crystal's structure and ground state.", "r²SCAN puts Cu's and Ag's filled d levels too high, so such a compound's gap is typically 0.6 to 1.1 eV too narrow, and can close."], "caution": "Some of these results are doubtful; see the notes after them.", "values": {"band_gap_eV": 0.26, "gap_type": "direct", "valence_top_at": "Γ", "conduction_bottom_at": "Γ", "least_direct_gap_eV": 0.26, "band_gap_with_spin_orbit_eV": 0.26, "least_direct_gap_with_spin_orbit_eV": 0.26}, "structure": {"cell": {"a": 3.775, "b": 17.23, "c": 12.03}, "sites": [["Sr", "4a", 0, 0.1108, 0], ["Sr", "4a", 0, 0.1203, 0.3654], ["Cu", "4a", 0, 0.4236, 0.2463], ["Ta", "4a", 0, 0.1972, 0.6686], ["S", "4a", 0, 0.0621, 0.6393], ["S", "4a", 0, 0.2885, 0.0295], ["S", "4a", 0, 0.2984, 0.3109], ["S", "4a", 0, 0.3429, 0.6774], ["S", "4a", 0, 0.4969, 0.4021]], "relaxed_in": "r²SCAN", "starting_structure": "a calculated one from the Alexandria database"}, "ground_state": {"method": "r²SCAN", "program": "dft", "energy_above_hull_meV_per_atom": 69, "band_gap_eV": 0.0, "band_gap_with_spin_orbit_eV": 0.0, "magnetic_order": "none"}, "notes_on_the_results": {"notes": ["In so narrow a gap the coupling may have inverted the bands, which this calculation doesn't check."]}, "run_times": {"this_property": ["HSE06 single point with band energies, 2 runs (18 atoms, 81 k-points): 57 s (bands at 7 k-points) and 62 s (bands at 5 k-points) on 32 vCPUs (AMD EPYC).", "HSE06 single point with band energies, 5 runs (18 atoms): from 22 s (10 k-points, bands at 4 k-points) to 53 s (24 k-points, bands at 6 k-points) on 16 vCPUs (AMD EPYC), summing to 3.1 min.", "HSE06 single point (18 atoms, 81 k-points): 38 s on 32 vCPUs (AMD EPYC).", "HSE06 single point, 2 runs (18 atoms): 22 s (10 k-points) and 29 s (24 k-points) on 16 vCPUs (AMD EPYC).", "HSE06+SOC single point with band energies, 3 runs (18 atoms, 24 k-points): from 3.8 min (bands at 2 k-points) to 4.4 min (bands at 4 k-points) on 32 vCPUs (AMD EPYC), summing to 13 min.", "Together these used 9.2 vCPU-hours."]}}